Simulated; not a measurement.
{"formula": "LiBiSeS", "space_group": "R3m", "property": "orbital make-up of the electronic states", "method": {"name": "r²SCAN, with Löwdin's projections of the states", "program": "our DFT code", "known_error": "In our tests on 61 crystals, our DFT code and VASP agreed within 0.05 eV on a centre and 1 point on a share nine times in ten, but another choice of orbitals often changes a share by 10 to 60% of itself, and typically moves a centre by 0.1 eV, or by 0.3 for an early metal's d and 0.7 for a metal's p."}, "notes": ["Our DFT code projects the states on free atoms' orbitals, made orthogonal by Löwdin's method, and our own script averages over energy, so counts and shares are approximate.", "A shell's centre is the mean energy of the middle 80% of its filled states, over all its element's atoms, and its marks are the means around their 10% and 90% points. Its count includes its share of the bonds, so a formally empty shell has one too.", "Energies are from the valence-band top, and states are counted down to −17 eV. A shell may have gaps between its marks, so its centre is a mean and needn't be a level. Weight in a distant band can pull a mark far out, and the centre too.", "The shares of the highest filled and the lowest empty state are means over any states that are degenerate with them. Those within 0.3 eV can differ, since a flatter band nearby can outweigh that state.", "The rest of the states lies in shells that aren't named, such as most elements' outer s, or in no orbital, as between the atoms. Most metals' empty p shells aren't projected on, so their neighbours' counts and shares take in part of that weight.", "These states are calculated without spin–orbit coupling, which would split Bi 6p and Se 4p.", "The remaining notes are on the crystal's structure and ground state.", "Without spin–orbit coupling, the gap in r²SCAN of a compound of Pb, Bi or Po can be far wider than the real one, as it is in PbTe and Bi₂Te₃.", "With spin–orbit coupling a gap in r²SCAN is usually too narrow, so it needn't be nearer the real one than the gap without."], "structure": {"cell": {"a": 4.038, "c": 19.473}, "sites": [["Li", "3a", 0, 0, 0], ["Bi", "3a", 0, 0, 0.4891], ["Se", "3a", 0, 0, 0.2453], ["S", "3a", 0, 0, 0.7372]], "relaxed_in": "r²SCAN", "starting_structure": "a calculated one from the Open Quantum Materials Database"}, "values": {"filled_shells": {"Bi 6s": {"electrons_per_atom": 2.0, "centre_eV": -10.04, "lower_mark_eV": -13.5, "upper_mark_eV": -2.9}, "Bi 6p": {"electrons_per_atom": 2.2, "centre_eV": null, "lower_mark_eV": null, "upper_mark_eV": -2.1}, "Se 4p": {"electrons_per_atom": 4.7, "centre_eV": -2.11, "lower_mark_eV": -4.5, "upper_mark_eV": -0.7}, "S 3p": {"electrons_per_atom": 4.9, "centre_eV": -2.3, "lower_mark_eV": -4.4, "upper_mark_eV": -0.8}}, "shares_within_0.3_eV_of_the_valence_band_top_percent": {"Se 4p": 43, "S 3p": 41, "Bi 6s": 12, "Bi 6p": 2, "the rest": 2}, "shares_within_0.3_eV_of_the_conduction_band_bottom_percent": {"Bi 6p": 62, "Se 4p": 8, "S 3p": 4, "the rest": 25}, "shares_of_the_highest_filled_state_percent": {"Se 4p": 40, "S 3p": 40, "Bi 6s": 15, "Bi 6p": 1, "the rest": 4}, "shares_of_the_lowest_empty_state_percent": {"Bi 6p": 65, "Se 4p": 3, "the rest": 32}}, "ground_state": {"method": "r²SCAN", "program": "our DFT code", "energy_above_hull_meV_per_atom": 10, "magnetic_order": "none"}, "notes_on_the_results": {"notes": ["Part of Bi 6p lies far down, among the s bands, which pull its lower mark down to −11.5 eV, and can pull its centre too, which comes out at −4.22 eV, so neither is given as a value."]}, "run_times": {"this_property": ["Our DFT code, r²SCAN single point with density of states (4 atoms, 7×7×7 k-mesh, 16×16×16 k-mesh for the density of states): 49 s on 4 vCPUs (Intel Xeon)."]}}